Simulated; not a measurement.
{"series": "As on Zn's site in different crystals, at a charge of +3, as a scatterer of heat", "what_changes": "the host, in order of its own conductivity", "about": "These values are gathered from the members' own records, and the series may have further members that aren't given here. A pair of members is compared in the methods that have both. The methods disagree on it if two put it in opposite orders, each by more than any stated margin, and it's otherwise too close to tell if one is within that margin. Signs are counted likewise. A percentage is null where the mean size is within the margin. Agreement between methods doesn't show that they're right.", "quantities": [{"quantity": "the thermal resistivity that 1e20 defects per cm³ add at 300 K, in m K/kW", "methods_and_checks": ["Each value is from VASP's force constants in that method, our T-matrix for one defect, and phono3py's Boltzmann equation, with our own sum over the three lowest branches. HSE06 and PBEsol take part of their force constants from r²SCAN, so the three aren't independent. Scattering by free carriers is left out, and for dopants that give them the measured added resistivity is typically four times r²SCAN's. For other impurities r²SCAN's is typically off by a factor of 1.6, either way. Both missed our pass mark of 1.5. Defects nearly always lower the conductivity, so the tally of signs says little here."], "members": [{"member": "ordered InGaZnO4", "r²SCAN": 18.1, "HSE06": 17.3, "PBEsol": 16.3}, {"member": "ZnO", "r²SCAN": 19.9, "HSE06": 19.8, "PBEsol": 19.7}], "agreement": {"all methods": {"on_each_member's_sign": {"agree": 2, "disagree": 0}, "on_each_pair's_order": {"agree": 1, "disagree": 0}}, "HSE06 against r²SCAN": {"on_each_member's_sign": {"agree": 2, "disagree": 0}, "on_each_pair's_order": {"agree": 1, "disagree": 0}, "mean_difference": -0.45, "mean_absolute_difference_as_percent_of_the_mean_size": 2.4, "mean_absolute_difference_in_changes_between_members_as_percent_of_their_mean_size": 38.9}, "PBEsol against r²SCAN": {"on_each_member's_sign": {"agree": 2, "disagree": 0}, "on_each_pair's_order": {"agree": 1, "disagree": 0}, "mean_difference": -1.0, "mean_absolute_difference_as_percent_of_the_mean_size": 5.3, "mean_absolute_difference_in_changes_between_members_as_percent_of_their_mean_size": 88.9}}}, {"quantity": "the fall in the conductivity, as a mean over directions, at 300 K with 1e20 defects per cm³, in per cent", "methods_and_checks": ["Each value is from VASP's force constants in that method, our T-matrix for one defect, and phono3py's Boltzmann equation, with our own sum over the three lowest branches. HSE06 and PBEsol take part of their force constants from r²SCAN, so the three aren't independent. Scattering by free carriers is left out, and for dopants that give them the measured added resistivity is typically four times r²SCAN's. For other impurities r²SCAN's is typically off by a factor of 1.6, either way. Both missed our pass mark of 1.5. Defects nearly always lower the conductivity, so the tally of signs says little here."], "members": [{"member": "ordered InGaZnO4", "r²SCAN": 30.8, "HSE06": 30.6, "PBEsol": 27.5}, {"member": "ZnO", "r²SCAN": 47.5, "HSE06": 50.5, "PBEsol": 46.4}], "agreement": {"margin": 1.0, "all methods": {"on_each_member's_sign": {"agree": 2, "disagree": 0}, "on_each_pair's_order": {"agree": 1, "disagree": 0}}, "HSE06 against r²SCAN": {"on_each_member's_sign": {"agree": 2, "disagree": 0}, "on_each_pair's_order": {"agree": 1, "disagree": 0}, "mean_difference": 1.4, "mean_absolute_difference_as_percent_of_the_mean_size": 4.1, "mean_absolute_difference_in_changes_between_members_as_percent_of_their_mean_size": 19.2}, "PBEsol against r²SCAN": {"on_each_member's_sign": {"agree": 2, "disagree": 0}, "on_each_pair's_order": {"agree": 1, "disagree": 0}, "mean_difference": -2.2, "mean_absolute_difference_as_percent_of_the_mean_size": 5.6, "mean_absolute_difference_in_changes_between_members_as_percent_of_their_mean_size": 13.2}}}, {"quantity": "the guest's mean stiffness against being moved alone, as a change in per cent from that of the atom that it replaces", "methods_and_checks": ["Each value is from VASP's force constants in that method, our T-matrix for one defect, and phono3py's Boltzmann equation, with our own sum over the three lowest branches. HSE06 and PBEsol take part of their force constants from r²SCAN, so the three aren't independent. Scattering by free carriers is left out, and for dopants that give them the measured added resistivity is typically four times r²SCAN's. For other impurities r²SCAN's is typically off by a factor of 1.6, either way. Both missed our pass mark of 1.5."], "members": [{"member": "ordered InGaZnO4", "r²SCAN": 320.0, "HSE06": 339.0, "PBEsol": 291.0}, {"member": "ZnO", "r²SCAN": 292.0, "HSE06": 319.0, "PBEsol": 272.0}], "agreement": {"margin": 2.0, "all methods": {"on_each_member's_sign": {"agree": 2, "disagree": 0}, "on_each_pair's_order": {"agree": 1, "disagree": 0}}, "HSE06 against r²SCAN": {"on_each_member's_sign": {"agree": 2, "disagree": 0}, "on_each_pair's_order": {"agree": 1, "disagree": 0}, "mean_difference": 23.0, "mean_absolute_difference_as_percent_of_the_mean_size": 7.5, "mean_absolute_difference_in_changes_between_members_as_percent_of_their_mean_size": 28.6}, "PBEsol against r²SCAN": {"on_each_member's_sign": {"agree": 2, "disagree": 0}, "on_each_pair's_order": {"agree": 1, "disagree": 0}, "mean_difference": -24.5, "mean_absolute_difference_as_percent_of_the_mean_size": 8.0, "mean_absolute_difference_in_changes_between_members_as_percent_of_their_mean_size": 32.1}}}]}